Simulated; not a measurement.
{"property": "capture of carriers at a defect's level", "host": "α-Al₂O₃", "formula": "Al2O3", "space_group": "R-3c", "defect": "C on a site of O next to Mg on a site of Al", "symbol": "C_O–Mg_Al", "level": "(+1/0)", "method": "Every value is calculated by DFT, and not measured, in our plane-wave PAW DFT code. Each is under its method's name: the screened hybrid HSE06; DD-r²SCAN, which is r²SCAN with a share of 1/ε∞ = 0.322 of unscreened exact exchange; the middle-range hybrid HISS; or plain r²SCAN, whose gap is too narrow. The cell has 190 sites, on r²SCAN's lattice, with one mean-value k-point and smooth cutoffs centred on 510 eV (HSE06 and HISS) and 540 eV (DD-r²SCAN and r²SCAN). Each charge's start came from a search of many sites, shapes and spins in r²SCAN and HSE06, on an earlier build. HSE06 relaxed those starts. To find two states that a downhill path joins, one charge's structure is then given the other charge and relaxed. Each method relaxed both states at those spins, and followed each along the line through the minima, with closed shells kept unpolarised. Lower electronic states were searched for at both minima's structures, and not at the other points. The points take a looser SCF tolerance than the default, which moved a test's energy by under 0.2 meV. Where the carrier leaves its orbital on the defect, the difference of the two curves is extended as a straight line. Levels have Kumagai and Oba's correction (Phys. Rev. B 89, 195205), and count from that method's own band edges. The ions beyond the cell are added, as a second vibration that a point charge displaces, to the relaxation energies, Huang–Rhys factors, light, barriers and cross-sections. Cross-sections follow Alkauskas, Yan and Van de Walle (Phys. Rev. B 90, 075202), on each method's anharmonic curves. All take HSE06's electron–phonon coupling with the bands within 26 meV of the edge, uncorrected for the cell's charge, and a point charge's Sommerfeld factor at HSE06's harmonic mean mass. That analysis is by our own code. There is no spin–orbit coupling, dispersion term, vibrational entropy or narrowing of the gap by vibrations.", "lab_check": {"result": "This kind missed most of the marks that were set before it was compared with measurements. Only its levels passed. The figures are HSE06's, mostly for Si, Ge and GaN, and no gate oxide or silicon nitride was checked.", "levels": "Passed in HSE06 and DD-r²SCAN, and missed in the other two. 55 of 57 were found, and missed by 0.13 eV on average (10% of the gap), and by up to 0.67. DD-r²SCAN's missed by 0.13, HISS's by 0.18 and r²SCAN's by 0.28. Differences within a host missed by 0.14 eV, which is 90% of their mean size, though those over 0.2 eV had the right sign in 93% of pairs. The only three in oxides (Ga₂O₃ and ZnO) were all about 0.4 eV too shallow (34 to 71% of their depth). HSE06's gaps of GaN and AlN are 8% too narrow, and the other hybrids' 5 to 16% too wide. Oxides' gaps may be further off.", "relaxation_energies": "Missed. 20 were too large by 0.17 eV on average (53% of the measured mean), as an offset and not a factor, and the other hybrids' were larger still. In GaN about 0.07 eV of that comes from how the measured ones are defined. Changes within a host were good to 28%, and those over 0.1 eV had the right sign in 96% of pairs. Ten phonon energies were 37% too low, largely as they leave out the ions beyond the cell.", "light": "Missed. All 16 energies were too low, by 0.45 eV on average (17%; DD-r²SCAN's missed by 12% and HISS's by 11%) and by up to 1.3 in ZnO, though changes over 0.2 eV within a host all had the right sign. Ten widths in GaN were within 11% on average, but their order was unreliable.", "cross_sections": "Missed badly. 30 of 44 got a value. The 16 that release under three times their relaxation energy were off by a median factor of 10, and by up to 10⁵. The other 14 were off by a median factor of about 6,000, and by up to 10¹⁰ or more, nearly all too low, as were all 7 at attractive centres.", "barriers": "Missed. The cross-sections' own had a value for only 11, which missed by 0.02 eV on average, or as much as their size. Of the 16 classical barriers on the curves, 8 were under 0.1 eV, and the rest were 0.12 to 2.3 eV. So a high barrier or a small cross-section here doesn't show that the real capture is slow."}, "known_error": "A random sample, of 69 levels of 25 defects, was repeated in HSE06 in a cell about twice as large, at one k-point. In gaps over 2 eV the levels moved by 0.3% of the gap on average, the relaxation energies by 1.5% of their mean and the barriers by 5% of theirs. In narrower gaps those were 1.3%, 7% and 27%, the last mostly in a few cases. Cross-sections typically moved under twofold, but at worst by over 10⁵ (in Ge). By the later, fuller set of those repeats, about one in nine distances between the minima, and one in seven Huang–Rhys factors, moved by 10% or more. Searching 26 crossings in all coordinates changed their barriers by about 20% of their mean, and lowered 5 by over 0.1 eV. In a small cell, VASP's HSE06 repeated 172 sums of the two relaxation energies to 0.3% of their mean in the wider gaps, and to 0.5% in the narrower. In one more it ended in another electronic state, and was 55% higher. A barrier that rests on an extended curve is rough. Searching 61 defects again, with three times the random moves, found a lower state at 7 of their 183 stable charges (4%).", "definitions": "Q is the mass-weighted distance along the straight line from the higher charge's minimum (x = 0) to the lower's (x = 1). A charge's relaxation energy is its energy at the other's structure above its own minimum. Its phonon energy is from the cell's curvature along Q about that minimum, and its Huang–Rhys factor counts the phonons in its relaxation. A barrier on the curves is the least classical energy at which the two states meet, with the carrier at its band's edge. Tunnelling or a crossing off the line can make a real activation energy far lower, and a repulsive centre's field adds to it. Marcus's is (released − λ)²/4λ, for the mean relaxation energy λ, where the two are within twofold. A capture is inverted if it releases more than the final charge's relaxation energy. Light's energies are vertical ones, between the level and that band's edge. They're given where they lie in the gap and both charges keep the carrier on the defect, and don't show that it glows. A width is at half height, for a Gaussian. It takes one vibration along the line for all those in the cell, and so is narrower than they would give wherever soft and stiff ones both take part. A cross-section is for direct capture by many phonons alone, into one final structure, and is the coefficient over √(3kT/m), with the density-of-states mass. It leaves out capture through excited or hydrogen-like states, other vibrations, Auger capture and light, so a real one can be far larger. The carrier is taken to be in its band, though many oxides trap holes by themselves. A host's atom between the sites, with an empty site beside it, has sometimes just swung aside by about 1 Å, with its bonds whole. A small v is a vacancy.", "notes_with_values_in_HSE06_unless_they_name_another_method": ["Some of these results are doubtful; see the notes after them."], "band_gap_eV": {"HSE06": 8.11, "DD-r²SCAN": 10.15, "HISS": 9.45, "r²SCAN": 7.15}, "level_above_valence_band_eV": {"HSE06": 3.21, "DD-r²SCAN": 4.07, "HISS": 3.77, "r²SCAN": 2.21}, "distance_between_the_minima_u½Å": {"HSE06": 3.35, "DD-r²SCAN": 3.35, "HISS": 3.39, "r²SCAN": 3.22}, "longest_move_of_an_atom_Å": {"HSE06": 0.52, "DD-r²SCAN": 0.52, "HISS": 0.52, "r²SCAN": 0.51}, "part_of_each_relaxation_energy_from_ions_beyond_the_cell_eV": 0.39, "states": [{"charge": 1, "net_spin_μB": 0, "structure_in_HSE06": "One C lies between the sites, with 2 O at 1.51 to 1.57 Å and 3 Al at 2.03 to 2.15 Å. One Mg lies on a 6-fold site of Al, with 5 O at 1.90 to 2.14 Å. A 4-fold site of O is empty, 1.04 Å from the C and 2.10 Å from the Mg. Those two atoms are 3.03 Å apart. Of the host's other atoms, these have drawn apart: Al–O from 1.97 to 2.65 Å.", "relaxation_energy_eV": {"HSE06": 2.08, "DD-r²SCAN": 2.19, "HISS": 2.24, "r²SCAN": 1.81}, "phonon_energy_meV": {"HSE06": 67, "DD-r²SCAN": 68, "HISS": 71, "r²SCAN": 59}, "Huang_Rhys_factor": {"HSE06": 29.0, "DD-r²SCAN": 30.0, "HISS": 30.0, "r²SCAN": 27.0}}, {"charge": 0, "net_spin_μB": 1, "structure_in_HSE06": "One C lies 0.59 Å from a 4-fold site of O, with 1 O at 1.56 Å and 3 Al at 1.95 to 2.05 Å. One Mg lies on a 6-fold site of Al, with 5 O at 1.93 to 2.17 Å and 1 C at 2.45 Å. Those two atoms are 2.45 Å apart. Of the host's other atoms, these have drawn apart: Al–O from 1.97 to 2.76 Å.", "relaxation_energy_eV": {"HSE06": 4.47, "DD-r²SCAN": 4.85, "HISS": 4.93, "r²SCAN": 4.3}, "phonon_energy_meV": {"HSE06": 56, "DD-r²SCAN": 57, "HISS": 57, "r²SCAN": 55}, "Huang_Rhys_factor": {"HSE06": 77.0, "DD-r²SCAN": 81.0, "HISS": 83.0, "r²SCAN": 74.0}}], "electron_capture": {"reaction": "C_O–Mg_Al(+1) + e⁻ → C_O–Mg_Al(0)", "centre": "attractive", "energy_released_eV": {"HSE06": 4.9, "DD-r²SCAN": 6.08, "HISS": 5.68, "r²SCAN": 4.94}, "barrier_rests_on_an_extended_curve_in": "HSE06, DD-r²SCAN, HISS and r²SCAN", "barrier_on_the_curves_eV": {"HSE06": 0.01, "HISS": "0.0 to 0.1, by where the extension begins", "r²SCAN": 0.04}, "emitted_light_eV": {"HSE06": 0.43, "DD-r²SCAN": 1.23, "HISS": 0.75, "r²SCAN": 0.65}, "absorbed_light_that_frees_the_carrier_eV": {"HSE06": 6.98, "DD-r²SCAN": 8.27, "HISS": 7.92, "r²SCAN": 6.75}, "direct_multiphonon_cross_section_at_300_K_cm²": {"HSE06": 4.4e-14, "DD-r²SCAN": 2e-15, "r²SCAN": 2.2e-14}, "its_range_among_the_hybrids_in_decades": 1.3, "in_HSE06": {"coupling_eV_per_u½Å": 0.028, "coupling_taken_at": "C_O–Mg_Al(0)", "Sommerfeld_factor_at_300_K": 10.0, "coefficient_at_300_K_cm³_per_s": 8.3e-07, "cross_section_cm²": {"150 K": 9e-14, "450 K": 2.8e-14}, "its_activation_energy_near_300_K_eV": -0.03}}, "hole_capture": {"reaction": "C_O–Mg_Al(0) + h⁺ → C_O–Mg_Al(+1)", "centre": "neutral", "energy_released_eV": {"HSE06": 3.21, "DD-r²SCAN": 4.07, "HISS": 3.77, "r²SCAN": 2.21}, "barrier_on_the_curves_eV": {"DD-r²SCAN": "not found, as the level stops moving", "HISS": "not found, as the level stops moving", "r²SCAN": 0.06}, "emitted_light_eV": {"HSE06": 1.14, "DD-r²SCAN": 1.88, "HISS": 1.52, "r²SCAN": 0.4}, "its_width_at_0_K_eV": {"HSE06": 0.61, "DD-r²SCAN": 0.63, "HISS": 0.63}, "absorbed_light_that_frees_the_carrier_eV": {"HSE06": 7.69, "DD-r²SCAN": 8.92, "HISS": 8.7, "r²SCAN": 6.5}, "doubts_on_the_cross_section": "In HSE06 and r²SCAN the curves cross close to the minimum at which the coupling was taken, where a coupling that is linear in the move vanishes, so the cross-section may be off tenfold or more, mostly by being too small. With the coupling at C_O–Mg_Al(+1) instead, HSE06 gives 2.1e-17 cm², though that coupling may be another orbital's.", "direct_multiphonon_cross_section_at_300_K_cm²": {"HSE06": 1.5e-20, "r²SCAN": 1.6e-18}, "in_HSE06": {"coupling_eV_per_u½Å": 0.0051, "coupling_taken_at": "C_O–Mg_Al(0)", "Sommerfeld_factor_at_300_K": 1.0, "coefficient_at_300_K_cm³_per_s": 1.2e-13, "cross_section_cm²": {"150 K": 1.3e-20, "450 K": 2.5e-20}, "its_activation_energy_near_300_K_eV": 0.02}}, "agreement_between_methods": {"the_level_lies": {"in the gap's lower half": "HSE06, DD-r²SCAN, HISS and r²SCAN"}, "the_lower_barrier_on_the_curves_is": {"the electron's": "HSE06", "neither, within 0.05 eV or both too high": "r²SCAN"}, "the_electron's_capture_is": {"inverted": "HSE06, DD-r²SCAN, HISS and r²SCAN"}, "the_hole's_capture_is": {"inverted": "HSE06, DD-r²SCAN, HISS and r²SCAN"}, "range_of_λ_among_the_hybrids_as_percent_of_its_mean": 9}, "atoms_in_HSE06": {"orbital_that_takes_the_carrier": "By Löwdin's projections at x = 0.4 and one k-point, which can make like atoms differ, it has 59% on C1 (mostly p) and 18% on O2 (mostly p), and 0% on the half of the atoms that is furthest from the defect.", "bonds_and_near_distances_that_change_most_Å_from_+1_to_0": ["O2–C1 1.569 → 2.498", "Al6–O2 2.408 → 1.974", "Al3–C1 2.153 → 1.998", "Al7–O9 2.058 → 1.953", "Al5–O2 1.946 → 1.847", "Al4–O8 1.877 → 1.975"], "columns": "atom | place at x = 0, in Å from the defect's middle | move to x = 1, in Å | moments at x = 0 and 1, in μB | Bader charges likewise", "nearest_atoms": ["C1 | -0.66 0.52 1.04 | 0.24 -0.24 -0.39 | 0.00 0.57 | -0.53 -1.13", "Mg1 | 0.70 -0.91 -1.25 | -0.05 0.00 0.06 | 0.00 0.04 | 1.74 1.74", "O1 | -0.89 -0.61 2.01 | 0.01 0.06 -0.13 | 0.00 0.05 | -1.45 -1.43", "O2 | -0.87 1.67 2.09 | 0.11 0.30 0.37 | 0.00 0.06 | -1.45 -1.70", "O3 | 1.48 -2.48 -2.00 | -0.01 0.01 0.00 | 0.00 0.00 | -1.72 -1.72", "O4 | 1.67 0.60 -1.95 | -0.01 -0.02 0.00 | 0.00 0.00 | -1.72 -1.72", "O5 | -1.10 -0.72 -1.93 | -0.01 -0.03 -0.07 | 0.00 0.01 | -1.72 -1.72", "Al1 | 0.83 1.94 1.10 | -0.11 -0.03 0.04 | 0.00 0.05 | 2.56 2.56", "Al2 | -1.85 0.52 -0.61 | 0.02 -0.04 -0.07 | 0.00 0.03 | 2.55 2.56", "O6 | -0.02 -2.09 0.26 | 0.01 -0.10 0.00 | 0.00 0.06 | -1.71 -1.69", "Al3 | 0.90 -0.87 1.54 | 0.04 -0.01 -0.01 | 0.00 0.05 | 2.57 2.57", "O7 | 2.21 -0.83 0.27 | 0.04 -0.05 0.00 | 0.00 0.01 | -1.73 -1.73", "Al4 | -1.77 0.51 3.30 | 0.08 0.08 -0.09 | 0.00 0.01 | 2.59 2.59", "Al5 | -1.75 3.28 1.43 | 0.06 -0.01 0.10 | 0.00 0.01 | 2.59 2.59", "Al6 | 0.81 1.84 3.80 | -0.09 0.05 -0.05 | 0.00 0.00 | 2.58 2.59", "O8 | -2.39 -0.79 4.51 | 0.01 0.02 -0.04 | 0.00 0.00 | -1.73 -1.72", "O9 | -0.05 3.30 4.50 | 0.03 0.07 0.08 | 0.00 0.00 | -1.72 -1.72", "Al7 | 0.70 4.62 5.88 | -0.01 0.00 0.00 | 0.00 0.00 | 2.59 2.59"]}, "curves_in_HSE06": {"columns": "x | Q in u½Å | the cell's energy in eV above its own minimum, of C_O–Mg_Al(+1) | of C_O–Mg_Al(0). Brackets mark a point that the curve leaves out, as one charge's electrons are changing their state there or before it, and a dash one that wasn't obtained.", "points": ["-0.45 | -1.50 | 2.683 | –", "-0.36 | -1.22 | 1.461 | –", "-0.26 | -0.89 | 0.622 | –", "-0.21 | -0.71 | 0.356 | (5.105)", "0.00 | 0.00 | 0.000 | (4.080)", "0.20 | 0.67 | 0.150 | 2.710", "0.40 | 1.34 | 0.448 | 1.497", "0.60 | 2.01 | 0.799 | 0.655", "0.80 | 2.68 | 1.198 | 0.163", "1.00 | 3.35 | 1.683 | 0.000", "1.19 | 3.97 | 2.257 | 0.143", "1.38 | 4.61 | 3.044 | 0.609", "1.57 | 5.25 | 4.071 | 1.415", "1.76 | 5.90 | 5.430 | 2.623"]}, "host_crystal": {"primitive_cell_Å": ["-4.7596 0.0000 0.0000", "2.3798 -4.1219 0.0000", "-2.3798 1.3740 4.3321"], "supercell_matrix": [[-2, -3, -1], [0, 2, -1], [3, 0, -1]], "nearest_image_Å": 12.7, "means_over_directions_in_r²SCAN": {"optical_permittivity": 3.1, "static_permittivity": 10.1, "mean_longitudinal_optical_phonon_meV": 108}, "masses_of_one_band_and_valley_in_HSE06": {"electron": {"density_of_states": 0.38, "harmonic_mean": 0.38}, "hole": {"density_of_states": 2.1, "harmonic_mean": 0.9}}}, "notes_on_the_results": {"notes_with_values_in_HSE06_unless_they_name_another_method": ["This C_O–Mg_Al(+1) lies 0.11 eV above the lowest that was found at that charge, and so is metastable. The level between the two charges' lowest states is at 3.33 eV from the valence band's edge.", "In C_O–Mg_Al(+1), C has left its site.", "At the other charge's structure C_O–Mg_Al(+1) has a lower electronic state than the one whose values are given: by 0.10 eV in HSE06 (net spin 0 μB), 0.24 eV in DD-r²SCAN (net spin 0 μB), 0.15 eV in HISS (net spin 0 μB) and 0.13 eV in r²SCAN (net spin 0 μB).", "In HSE06 and HISS the carrier changes its orbital on the defect between the minima. The curves keep to one orbital, so barriers beyond that change are less sure.", "In DD-r²SCAN and HISS the level stops moving along the line before it reaches the valence band. An excited state, which an extended curve may follow, or other motions could still take it there, so this doesn't show that holes are captured slowly."]}, "run_times": ["HSE06 relaxation and search for lower electronic states in our DFT code, 4 runs (190 atoms): 20 to 31 s each on one H100.", "HSE06 in our DFT code: both charges' relaxations, the points of both curves, and the searches for lower electronic states (190 atoms): 152 s on one H100.", "HSE06 relaxation of the perfect supercell, and band edges in the primitive cell, in our DFT code (190 atoms): 22 s on one H200.", "HSE06 electron–phonon couplings with the band edges in our DFT code (190 atoms): 111 s on one H100.", "DD-r²SCAN in our DFT code: both charges' relaxations, the points of both curves, and the searches for lower electronic states (190 atoms): 214 s on one H100.", "DD-r²SCAN relaxation of the perfect supercell, and band edges in the primitive cell, in our DFT code (190 atoms): 14 s on one H200.", "HISS in our DFT code: both charges' relaxations, the points of both curves, and the searches for lower electronic states (190 atoms): 275 s on one H100.", "HISS relaxation of the perfect supercell, and band edges in the primitive cell, in our DFT code (190 atoms): 28 s on one H200.", "r²SCAN in our DFT code: both charges' relaxations, the points of both curves, and the searches for lower electronic states (190 atoms): 634 s on 32 vCPUs (Intel Xeon 6975P-C).", "r²SCAN relaxation of the perfect supercell, and band edges in the primitive cell, in our DFT code (190 atoms): 12 s on 32 vCPUs (AMD EPYC)."]}